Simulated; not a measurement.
{"formula": "CsMnI2Br", "space_group": "I4cm", "property": "effective masses", "method": {"name": "r²SCAN+U+rVV10 without spin–orbit coupling or phonons, as the bare bands' conductivity masses, averaged over each edge's carriers at 300 K", "program": "The DFT code and BoltzTraP2 26.3.1", "known_error": "We have no test on magnets, whose masses depend strongly on the functional and the U."}, "notes": ["A carrier's mass is the harmonic mean over directions.", "The distance to the next band is the least at one k-point, among the states within 0.1 eV of the edge.", "Spin–orbit coupling on its heavy atoms can change the masses markedly.", "The moments are held in their order, which a real crystal may have lost at 300 K. Another order, even of nearly the same energy, can halve or double a heavy mass.", "These masses can depend strongly on the U, and with the same U two codes differed by a quarter in one of our tests. Real carriers in such a crystal may hop as small polarons, which are left out.", "Coordinates of k are in the reciprocal axes of the conventional cell.", "The remaining notes are on the crystal's structure and ground state.", "In our tests on five chlorides and bromides, the gap in r²SCAN with a U was up to 1.5 eV too narrow.", "With spin–orbit coupling a gap in r²SCAN+U+rVV10 is usually too narrow, so it needn't be nearer the real one than the gap without.", "r²SCAN+U+rVV10 can choose the wrong magnetic order, or give one to a crystal that really has none."], "values": {"electron_mass_mₑ": 0.51, "electron_masses_by_direction_mₑ": {"in the ab plane": 0.52, "along c": 0.5}, "electron_density_of_states_mass_mₑ": 0.48, "effective_density_of_conduction_states_at_300_K_per_cm3": 8.4e+18, "conduction_bottom_at": "Γ", "distance_to_the_next_conduction_band_of_its_spin_eV": 0.61, "hole_mass_mₑ": 1.1, "hole_masses_by_direction_mₑ": {"in the ab plane": 0.78, "along c": 19}, "hole_density_of_states_mass_mₑ": 6.2, "effective_density_of_valence_states_at_300_K_per_cm3": 3.8e+20, "valence_top_at": "near k = (0.5, 0, 0)", "distance_to_the_next_valence_band_of_its_spin_eV": 0.06}, "structure": {"cell": {"a": 7.806, "c": 12.359}, "sites": [["Cs", "4b", 0.5, 0, 0], ["Mn", "4a", 0, 0, 0.2026], ["I", "8c", 0.2083, 0.7083, 0.2531], ["Br", "4a", 0, 0, -0.0004]], "relaxed_in": "r²SCAN+U+rVV10 (U = 1.7 eV on Mn)", "starting_structure": "a calculated one from the Alexandria database"}, "ground_state": {"method": "r²SCAN+U+rVV10", "program": "dft", "energy_above_hull_meV_per_atom": 59, "magnetic_order": "antiferromagnetic"}, "run_times": {"this_property": ["r²SCAN+U+rVV10 single point with band energies, 7 runs (10 atoms, 5×5×5 k-mesh, spin-polarised): from 9 s (bands at 26 k-points) to 79 s (bands at 320 k-points) on 16 vCPUs, summing to 5.2 min.", "BoltzTraP2, band interpolation and Boltzmann transport (10 atoms, 12 bands, 570 irreducible k-points): 15 s on 4 vCPUs (Intel Xeon).", "Together these used 84 vCPU-minutes."]}}